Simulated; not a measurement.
{"material": "amorphous Ga₃₉Zn₃₉In₂₂ oxide", "nominal_atomic_percent": {"Ga": 16.92, "In": 9.54, "O": 56.62, "Zn": 16.92}, "how_its_cells_were_made": "The learned potential PET-MAD-S 1.6 cooled 6 melts of about 98 atoms (starting temperature 3300 to 3500 K) at 72 to 76 K/ps, with its pressure corrected to DFT's, to 45% of their starting temperature, and then to 300 K in a few ps. VASP, in r²SCAN+rVV10 without spin, then relaxed each glass's atoms and volume at 0 K. Springs kept the hot anions from pairing. So fast a quench leaves more disorder than a real glass has, and the composition may really crystallise or unmix.", "cell": "Number 6 of 6. One cell's values scatter about the glass's.", "atoms_in_the_cell": {"Ga": 17, "In": 9, "O": 56, "Zn": 17}, "structure": {"method": "A learned potential's quench, last relaxed in r²SCAN+rVV10 by our DFT code.", "cubic_cell_side_angstrom": 10.643, "positions_angstrom": {"Ga": [[4.5, 0.81, 2.62], [7.5, 4.65, 1.85], [4.84, 6.21, 0.95], [7.52, 5.04, 6.35], [3.89, 7.22, 3.45], [2.64, 1.35, 0.65], [6.65, 2.43, 4.29], [0.94, 2.46, 3.19], [9.65, 5.1, 3.95], [2.66, 8.48, 5.96], [9.61, 8.06, 9.11], [7.16, 9.94, 1.74], [10.43, 6.37, 0.84], [9.02, 2.35, 7.81], [9.56, 3.5, 0.15], [3.73, 2.02, 5.23], [9.59, 8.9, 2.88]], "In": [[2.07, 6.97, 8.62], [9.83, 0.57, 0.17], [1.34, 10.47, 8.45], [2.01, 8.8, 0.75], [6.21, 2.35, 10.58], [2.86, 3.19, 8.19], [6.19, 8.14, 7.25], [2.19, 4.42, 0.38], [10.11, 0.11, 5.42]], "O": [[10.63, 4.85, 10.16], [5.43, 6.77, 9.94], [10.39, 1.52, 6.85], [1.15, 9.41, 6.58], [8.86, 4.17, 7.39], [5.58, 9.85, 8.55], [2.18, 2.62, 10.01], [10.17, 2.37, 1.51], [9.07, 10.51, 2.03], [3.92, 3.55, 6.44], [2.09, 2.82, 4.7], [3.0, 10.4, 1.82], [6.13, 0.1, 3.06], [3.65, 0.32, 4.31], [2.55, 6.79, 6.65], [0.39, 8.08, 2.09], [7.51, 0.67, 0.15], [6.71, 3.55, 5.73], [7.4, 3.02, 2.72], [7.71, 3.88, 0.16], [3.09, 5.23, 9.18], [4.58, 1.47, 0.84], [2.32, 2.67, 2.01], [7.49, 1.36, 7.87], [5.32, 1.22, 6.09], [3.58, 7.42, 1.61], [10.02, 9.89, 9.09], [2.9, 8.88, 9.34], [7.79, 8.43, 8.68], [1.29, 0.15, 10.63], [0.32, 6.06, 4.78], [5.39, 7.75, 4.21], [6.07, 8.94, 0.67], [2.43, 8.28, 4.1], [4.2, 4.51, 1.09], [9.0, 7.16, 10.62], [0.52, 0.67, 3.69], [9.19, 5.37, 2.17], [7.07, 9.25, 5.77], [9.73, 2.22, 9.48], [1.18, 5.51, 1.78], [8.18, 1.26, 4.72], [10.42, 7.01, 7.79], [6.29, 6.04, 7.29], [3.22, 5.55, 3.92], [5.26, 3.29, 8.96], [9.85, 8.88, 4.71], [4.84, 2.52, 3.68], [4.32, 9.04, 6.38], [6.3, 5.97, 2.09], [10.17, 3.33, 4.14], [7.92, 8.33, 2.54], [1.25, 4.23, 7.21], [2.75, 1.1, 7.63], [0.87, 7.45, 10.23], [8.15, 5.85, 4.81]], "Zn": [[10.5, 7.54, 5.94], [10.41, 5.06, 8.19], [7.07, 7.07, 3.66], [3.75, 3.97, 2.91], [7.39, 10.34, 9.08], [4.33, 0.07, 7.42], [1.38, 6.65, 3.3], [5.14, 5.26, 8.75], [5.79, 2.76, 7.22], [7.2, 0.4, 6.21], [5.42, 9.65, 4.68], [4.72, 8.94, 10.01], [7.17, 7.55, 10.52], [2.66, 5.02, 5.77], [8.94, 1.74, 2.94], [2.05, 10.16, 3.56], [0.52, 3.08, 5.88]]}}, "density": {"method": "The volume that VASP's r²SCAN+rVV10 gave after the learned potential's quench.", "known_error": "It was 4% from the measured density (root mean square) in 45 oxide glasses and dense films.", "g_per_cm3": 5.82}, "thermal_conductivity": {"method": "Calculated by the harmonic theory of Allen and Feldman, in r²SCAN+rVV10 without spin, by our plane-wave PAW DFT code. That relaxed the cell's atoms again at its volume, to 0.003 eV/Å, and found its force constants by perturbation theory, at 500 eV and Γ. They were interpolated to 4×4×4 wavevectors, with the long-ranged forces of the Born charges. A mode's diffusivity sums its couplings to the others by the heat flux, and we gave that sum's delta function a Gaussian's standard deviation of 0.99 meV, which is four spacings of the lower half of the modes. The modes have Bose–Einstein statistics, and the structure is frozen at every temperature. Anharmonicity, the long free paths of sound waves, any electrons' heat and a film's interfaces are left out.", "known_error": "It usually reads low, and it failed its check on films. For about 55 bulk oxide glasses at room temperature, it gave a median 0.8 of the measured value, and 0.65 to 1.1 for eight in ten. About a quarter of those were measured as diffusivities, which we multiplied by our own heat capacities. For 19 oxide and nitride films the median was 0.8 too, but that range was 0.5 to 1.6, and it predicted the changes between one laboratory's films no better than assuming none. In–Zn and In–Ga–Zn oxides read 0.45 to 0.75, and no oxide of Hf or Zr could be checked. Other temperatures are nearly unchecked, and the cold values can be much lower still, as Si₃N₄'s was at 100 K.", "at_300_k_w_per_m_k": 0.804, "along_x_y_and_z_at_300_k_w_per_m_k": [0.82, 0.789, 0.804], "by_temperature_w_per_m_k": {"100 K": 0.477, "150 K": 0.613, "200 K": 0.703, "250 K": 0.763, "300 K": 0.804, "400 K": 0.854, "500 K": 0.881, "600 K": 0.897}}, "dielectric_response": {"method": "Perturbation theory in r²SCAN+rVV10 by our DFT code, on a shifted 2×2×2 mesh, with the ions' part from the harmonic modes at Γ. One soft mode can dominate that part in a cell.", "known_error": "These weren't themselves checked against measurements. In 356 oxide cells both constants were a median 2% above those of a method in VASP, whose static constant erred by about 25% against measured oxides. That one was 1.6 to 1.8 times too high for five of nine films with much La or Zr, and only 0.4 to 0.6 of the four highest measured constants, those of Nb₂O₅, SrTa₂O₆, LaLuO₃ and a bismuth borate.", "electronic_dielectric_constant": 4.09, "static_dielectric_constant": 15.4, "mean_born_charges_e": {"Ga": 2.94, "In": 3.21, "O": -2.06, "Zn": 2.13}}, "run_times": ["r²SCAN+rVV10 relaxation, perturbation theory with a field and Allen–Feldman sums in our DFT code (99 atoms): 712 s on 16 vCPUs (AMD EPYC)."]}